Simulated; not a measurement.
{"step": "Hf(N(CH3)2)3(Cp)* → Hf(CH3NCH2)(N(CH3)2)2(Cp)* + H*", "abbreviations": {"Cp": "cyclopentadienyl, C5H5"}, "face": "HfSi(210)", "about": "Part of a network of reactions for the thermal atomic layer deposition of HfSi on itself. The slab was cut from the crystal at rev-vdW-DF2's lattice (a = 6.878, b = 3.778, c = 5.234 Å), and is 6.0 Å thick, with its lowest 42% of atoms held and Si outermost. In rev-vdW-DF2 it had the lowest surface energy of 39 endings of 9 low-index faces that aren't polar, each in its smallest cell, at chemical potentials midway between those of the film's equilibria with its two neighbouring solids. In rev-vdW-DF2's tests of this slab with Cl, CO and an adatom, a finer k-mesh than the energies' moved an energy of adsorption by up to 0.004 eV (0.2%), a wider cell (where the site was the same) by 0.009 eV (0.5%), and more held layers by 0.07 eV (4.1%), where the percentages are of those energies' mean size.", "method": "Plane-wave PAW DFT in our DFT code. rev-vdW-DF2 made the structures and vibrations, from starts that learned potentials proposed, and r²SCAN+rVV10, optB88-vdW and RPBE are single points on those structures. optB88-vdW is close kin to rev-vdW-DF2, so their agreement shows little, and RPBE has no dispersion, so it binds large fragments too weakly. A star marks what is adsorbed. Each fragment is alone in its cell on a clean face, where a film that grows is crowded and rough. Energies are electronic, with no zero-point energy unless they say so. The slab is Hf48Si48, with its lowest 40 atoms held, in a cell of 2.14 nm² by 25 Å, with a dipole correction. Its k-mesh is 2×2 shifted for structures and 2×2 shifted for energies, which are extrapolated from a Gaussian smearing of 0.2 eV. Each energy had a search for lower electronic states. rev-vdW-DF2's also tested for a magnet, and the other methods have spin only where it found one. Wavenumbers are with the slab held still, so by the reduced mass the stretch of a bond to one of its atoms is too low, by up to about half where that atom is much the lighter. Reactants and products are each at their lowest found, and apart, from runs that aren't among those timed here. For a metal complex that any cycle doses, a whole silane, H2, O2, O3 and N2O, that is only among the forms in which it lands from the gas. Free molecules and solids were relaxed in rev-vdW-DF2 too, in cells and meshes of their own, and each method has one cutoff for them and the slab. Atoms count as bonded within 1.22 times the sum of their covalent radii plus 0.1 Å, and hollows of different stacking aren't told apart.", "search": "The learned potential PET-MAD began 18 scans and 40 guesses with the bonds half made, and refined the lowest, which it also tried at 24 other places. Another learned potential climbed from 32 copies of the lowest tops. DFT tried 4 of the lowest paths, and a lower one may exist. Moves between sites and conformers are taken to be faster than the step. One calculator jumped between all these structures, which is the likely cause of any warning on its trajectory's energy.", "known_errors": ["Against 15 barriers of small molecules on Ru, Rh, Ir and NiAl, derived from measurements (three are those of functionals that match molecular beams, one of them RPBE), the mean absolute error was 0.41 eV (46% of the mean size) in rev-vdW-DF2, 0.50 (55%) in r²SCAN+rVV10, 0.35 (39%) in optB88-vdW and 0.16 (18%) in RPBE. On average rev-vdW-DF2 put the 7 from the gas 0.56 eV (77%) too low, the 5 splittings on the surface 0.29 eV (31%) too low and the 3 recombinations 0.28 eV (22%) too high. In rev-vdW-DF2, 29 differences between them of over 0.2 eV (0.87 on average) were 58% off, and 86% had the right sign. So rev-vdW-DF2 missed our pass mark (0.2 eV and 25%, with differences under 50% off and 85% right in sign). RPBE met it. Trends between faces are barely tested. No measured case had a halogen, a precursor or a large ligand, or was on Mo or a silicide.", "In all 26 whole reactions that were checked against tabulated enthalpies (of metal halides, carbonyls and RuO₄), all four methods put the way from the gaseous precursor to the film too far uphill, by a mean 1.6 to 1.9 eV a molecule (47% to 57% of the mean size). Their spread doesn't show this error, and how it's shared among the steps is unknown.", "A random 162 steps were searched again on PET-MAD alone, about three times as hard and from another seed. In rev-vdW-DF2 its top was over 0.1 eV lower (about 14% of a typical barrier) in 24, and that much higher in 11. Only 10 of the lower ones were converged saddles that lead to the products, and those were at most 0.5 eV lower.", "As a test of the program alone, VASP made r²SCAN+rVV10 single points on the same structures for 1099 steps of smaller fragments without spin. Its barriers differed from our DFT code's by a mean 0.004 eV (0.6% of their mean size), and by at most 0.03."], "outcome": "The top is a saddle that was converged on DFT's forces, with a negative curvature along its mode. DFT relaxations from its two sides gave the structures before and after it. Those could stop at 0.05 eV/Å, so either may be a shelf and no true minimum. It's the highest point of a path of several stages, not all of which DFT followed.", "top_above_the_reactants_eV": {"rev-vdW-DF2": 0.81, "r²SCAN+rVV10": 0.86, "optB88-vdW": 0.9, "RPBE": 1.45, "range": "0.64 eV, 64% of their mean size (0.09 eV without RPBE)"}, "top_above_the_free_molecule_eV": {"rev-vdW-DF2": -0.8, "r²SCAN+rVV10": -0.94, "optB88-vdW": -0.86, "RPBE": 2.0, "range": "2.94 eV, 256% of their mean size (0.14 eV without RPBE)", "signs": "differ, but only by RPBE's"}, "reaction_energy_eV": {"rev-vdW-DF2": -0.43, "r²SCAN+rVV10": -0.43, "optB88-vdW": -0.33, "RPBE": 0.26, "range": "0.69 eV, 190% of their mean size (0.10 eV without RPBE)", "signs": "differ, but only by RPBE's"}, "rates": {"about": "By transition-state theory, at kT/h over the highest in free energy of the top and the two sides, with no tunnelling, diffusion or count of equivalent paths. Where two fragments meet, a constant is per site, and is to be multiplied by both coverages. The adsorbate's atoms vibrate harmonically on a rigid slab, with imaginary modes and those under 50 cm⁻¹ raised to that, which understates the entropy of what is loosely bound.", "°C": [200, 300, 400], "forward": {"rev-vdW-DF2_zero_point_change_to_the_top_eV": -0.14, "rev-vdW-DF2_prefactor_over_the_top_at_300_°C_per_s": "5.1e+11", "log10_rate_constant_per_s": {"rev-vdW-DF2": [4.5, 5.8, 6.7], "r²SCAN+rVV10": [4.1, 5.4, 6.4], "optB88-vdW": [3.6, 5.1, 6.1], "RPBE": [-2.3, 0.2, 1.9], "range": [6.8, 5.6, 4.8], "range_without_RPBE": [0.9, 0.7, 0.6]}}, "backward": {"rev-vdW-DF2_zero_point_change_to_the_top_eV": -0.07, "rev-vdW-DF2_prefactor_over_the_top_at_300_°C_per_s": "1.9e+13", "log10_rate_constant_per_s": {"rev-vdW-DF2": [0.6, 2.9, 4.5], "r²SCAN+rVV10": [0.2, 2.5, 4.2], "optB88-vdW": [0.8, 3.1, 4.7], "RPBE": [1.2, 3.4, 4.9], "range": [1.0, 0.9, 0.7], "range_without_RPBE": [0.6, 0.6, 0.5]}}, "from_the_gas": {"about": "Of an ideal gas that is trapped at every collision, and then either leaves or takes this step, on 15 sites a nm².", "collisions_per_site_and_s_at_10_Pa": [4200.0, 3800.0, 3500.0], "log10_chance_per_collision": {"rev-vdW-DF2": [-0.2, -1.3, -2.3], "r²SCAN+rVV10": [0.0, -0.3, -1.3], "optB88-vdW": [0.0, -0.8, -1.9], "RPBE": [-29.6, -25.9, -23.3], "range": [29.6, 25.6, 22.0], "range_without_RPBE": [0.2, 1.0, 1.0]}}}, "in_rev-vdW-DF2": {"apart": {"Hf(N(CH3)2)3(Cp)*": "H to 1 Hf; N to 1 Hf", "Hf(CH3NCH2)(N(CH3)2)2(Cp)*": "Hf to 2 Hf and 1 Si; C to 2 Hf; H to 1 Hf; N to 1 Hf (×2)", "H*": "H to 2 Hf"}, "along_the_path": {"before": {"eV_against_the_top_on_the_structures_mesh": -0.77, "parting_C25–H27_Å": 1.1, "bonded": "Hf to 1 Hf and 1 Si; N to 1 Hf (×2)"}, "top": {"eV_against_the_top_on_the_structures_mesh": 0.0, "parting_C25–H27_Å": 1.71, "bonded": "Hf to 1 Si; N to 1 Hf (×2); C to 1 Hf; H to 1 Hf"}, "after": {"eV_against_the_top_on_the_structures_mesh": -0.25, "parting_C25–H27_Å": 2.42, "bonded": "Hf to 1 Si; N to 1 Hf (×2); C to 1 Hf; H to 2 Hf and 1 Si"}}, "at_the_top": {"bonds_to_the_slab_Å": {"Hf1–Si(s)": [2.76], "N6–Hf(s)": [2.4], "N24–Hf(s)": [2.34], "C25–Hf(s)": [2.4], "H27–Hf(s)": [1.92]}, "own_bonds_Å": {"Hf1–N6": 2.33, "C2–N6": 1.49, "N6–C7": 1.49, "Hf1–N15": 2.13, "C11–N15": 1.46, "N15–C16": 1.46, "Hf1–N24": 2.26, "C20–N24": 1.48, "N24–C25": 1.42, "Hf1–C29": 2.59, "Hf1–C31": 2.63, "C29–C31": 1.41, "Hf1–C33": 2.66, "C31–C33": 1.42, "Hf1–C35": 2.61, "C33–C35": 1.4, "Hf1–C37": 2.55, "C29–C37": 1.42, "C35–C37": 1.42}, "bader_charge_e": -0.64, "bader_charges_e": {"Hf1": 2.15, "C2": 0.28, "N6": -1.18, "C7": 0.26, "C11": 0.27, "N15": -1.16, "C16": 0.32, "C20": 0.29, "N24": -1.2, "C25": 0.13, "C29": -0.13, "C31": -0.14, "C33": -0.12, "C35": -0.12, "C37": -0.18}, "work_function_eV": {"clean": 4.4, "with_it": 3.6}, "d_band_centre_of_the_bonded_atoms_when_clean_eV": 1.36, "largest_move_of_a_slab_atom_Å": 0.28, "wavenumbers_cm-1": "905i 38 44 58 71 82 101 115 130 139 144 160 165 186 189 195 205 215 222 224 225 245 251 277 282 288 311 337 354 363 375 412 446 448 453 480 507 589 592 765 780 798 811 837 839 847 880 896 905 905 974 995 1015 1019 1021 1034 1053 1057 1066 1070 1073 1089 1090 1100 1115 1142 1153 1172 1204 1208 1255 1334 1377 1379 1382 1387 1390 1396 1403 1409 1413 1415 1421 1426 1435 1439 1443 1447 1449 1452 1471 1535 2634 2838 2857 2860 2901 2903 2907 2922 2942 2960 2961 2969 2972 2974 2993 3003 3043 3128 3135 3154 3175 3178", "structure_Å": "Hf1 0.00 0.00 2.57; C2 2.63 1.94 2.72; H3 2.37 2.04 3.79; H4 2.16 2.77 2.18; H5 3.72 2.07 2.62; N6 2.20 0.64 2.15; C7 3.16 -0.41 2.58; H8 4.15 -0.27 2.09; H9 2.80 -1.41 2.31; H10 3.35 -0.39 3.67; C11 -0.75 2.90 2.30; H12 -0.57 3.28 3.33; H13 0.21 2.90 1.76; H14 -1.44 3.65 1.84; N15 -1.39 1.59 2.29; C16 -2.69 1.72 2.93; H17 -3.24 0.77 2.94; H18 -2.60 2.10 3.97; H19 -3.31 2.45 2.37; C20 -0.23 -3.21 2.48; H21 -0.67 -4.11 2.02; H22 -0.26 -3.34 3.57; H23 0.82 -3.17 2.15; N24 -0.94 -1.99 2.05; C25 -2.36 -2.05 2.15; H26 -2.85 -1.12 2.46; H27 -3.37 -2.30 0.79; H28 -2.77 -2.93 2.66; C29 1.13 0.16 4.89; H30 2.16 0.52 4.97; C31 -0.02 0.96 5.02; H32 -0.04 2.04 5.17; C33 -1.15 0.10 4.97; H34 -2.19 0.38 5.07; C35 -0.68 -1.22 4.78; H36 -1.32 -2.09 4.71; C37 0.74 -1.18 4.71; H38 1.40 -2.04 4.61; Si(s) 0.26 -0.34 -0.16; Hf(s) 2.80 0.59 -0.17; Hf(s) -1.70 -2.17 -0.16"}}, "notes": ["Hf(N(CH3)2)3(Cp)* is taken as it lands from the gas, with no full bond from its Hf to the slab. A form with one may be much lower, and may be the one in which it lands on another face.", "Whatever has over nine atoms other than H is in a wider cell than the rest. Each energy is taken against its own cell's clean slab.", "In RPBE the reactant lies above the free molecule at this structure, so that method's rates here mean little."], "run_times": ["a search for a fragment's poses with the learned potential PET-MAD (134 atoms): 1,998 s on 16 vCPUs (AMD EPYC).", "a search for a step's saddles with the learned potential PET-MAD (134 atoms): 3,542 s on 16 vCPUs (Intel Xeon).", "rev-vdW-DF2 search for a saddle and its ends in our DFT code, with the learned potential PET-MAD choosing the steps, 2 runs (134 atoms): 2,139 to 3,607 s each on 16 vCPUs (AMD EPYC, Intel Xeon).", "rev-vdW-DF2 relaxation of a slab in our DFT code (96 atoms): 89 s on 16 vCPUs (AMD EPYC).", "rev-vdW-DF2 single point on a slab in our DFT code, with a search for lower electronic states, 3 runs (96 to 134 atoms): 130 to 1,563 s each on 16 vCPUs (AMD EPYC, Intel Xeon).", "r²SCAN+rVV10 single point on a slab in our DFT code, with a search for lower electronic states, 2 runs (96 to 134 atoms): 306 to 327 s each on 16 vCPUs (AMD EPYC, Intel Xeon).", "optB88-vdW single point on a slab in our DFT code, with a search for lower electronic states, 2 runs (96 to 134 atoms): 117 to 138 s each on 16 vCPUs (AMD EPYC, Intel Xeon).", "RPBE single point on a slab in our DFT code, with a search for lower electronic states, 2 runs (96 to 134 atoms): 66 to 84 s each on 16 vCPUs (AMD EPYC).", "searches for saddles and their ends with a learned potential, and not DFT (134 atoms): 28 s on one shared H100.", "rev-vdW-DF2 force constants of an adsorbate by finite differences in our DFT code, 7 runs (134 atoms): 1,495 to 3,822 s each on 16 vCPUs (AMD EPYC, Intel Xeon)."]}